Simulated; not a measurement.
{"formula": "CuAu4Ga2", "space_group": "R-3m", "property": "Mössbauer parameters", "of": {"nucleus": "197Au"}, "method": {"name": "r²SCAN", "program": "dft", "known_error": "Those of linear gold(I) were 11 to 38% too small, and those of square-planar gold(III) up to 1.9 mm/s off, most of all where the measured one is near zero."}, "notes": ["Spin–orbit coupling is left out, which can move the gradients at and beside Au. In our tests it moved some heavy elements' by next to nothing, and Bi's in Bi₂Se₃ by over half."], "structure": {"cell": {"a": 4.378, "c": 21.305}, "sites": [["Cu", "3a", 0, 0, 0], ["Au", "6c", 0, 0, 0.1265], ["Au", "6c", 0, 0, 0.3782], ["Ga", "6c", 0, 0, 0.2484]], "relaxed_in": "r²SCAN", "starting_structure": "a calculated one from the Alexandria database"}, "values": {"sites": {"Au1": {"isomer_shift_mm_per_s": null, "quadrupole_splitting_mm_per_s": -0.9, "Vzz_1e21_V_per_m2": -8.5, "asymmetry": 0, "Vzz_axis": "along c (along its bonds to Cu and Ga)"}, "Au2": {"isomer_shift_mm_per_s": null, "quadrupole_splitting_mm_per_s": 0.98, "Vzz_1e21_V_per_m2": 9.26, "asymmetry": 0, "Vzz_axis": "along c (towards a neighbouring Ga)"}}}, "ground_state": {"method": "r²SCAN", "program": "dft", "energy_above_hull_meV_per_atom": 44, "magnetic_order": "none"}, "notes_on_the_results": {"notes": ["The parameters are for atoms at rest. Velocities are for the γ ray of 77.3 keV. The splitting has the sign of eQVzz, for the ground level's tabulated quadrupole moment Q of +547 mb (Stone, IAEA, INDC(NDS)-0833, 2021). A site's number counts its element's sites in the structure's order.", "At Au1 the isomer shift comes out as +1.53 mm/s.", "At Au2 the isomer shift comes out as +2.05 mm/s.", "By Löwdin's projections in the DFT code, Au1's d orbitals hold 9.66 electrons, and dxy + dx²−y² − (dxz + dyz)/2 − dz² is +0.03, with z along the axis of Vzz; Au2's d orbitals hold 9.67 electrons, and dxy + dx²−y² − (dxz + dyz)/2 − dz² is −0.04, with z along the axis of Vzz. These counts move charge from anions to cations, so they compare only between sites with like neighbours, and to about 0.03 electron. A positive imbalance makes Vzz more positive, but uneven p orbitals, which aren't counted, often outweigh it.", "The isomer shift is against a source in Pt, from the density at the nucleus by a straight line that is fitted to the measured shifts of 12 sites. It misses those by nearly a fifth of their range, so the shift isn't given as a value."]}, "run_times": {"this_property": ["r²SCAN single point with electric field gradients (7 atoms, 4,000 k-points): 1.9 min on 4 vCPUs (Intel Xeon).", "r²SCAN single point with electric field gradients on a coarser k-mesh as a check (7 atoms, 1,728 k-points): 18 s on 4 vCPUs (Intel Xeon).", "r²SCAN single point (7 atoms, 864 k-points): 23 s on 4 vCPUs (AMD EPYC).", "Together these used 10 vCPU-minutes."]}}